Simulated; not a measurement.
{"material": "amorphous Zr₉₀Ta₁₀ oxide", "family": "amorphous high-κ oxides", "design": {"base": "Zr", "second": "Ta", "second_percent": 10, "third": null, "third_percent": 0, "fourth": null, "fourth_percent": 0, "nitrogen": 0}, "nominal_atomic_percent": {"O": 67.21, "Ta": 3.28, "Zr": 29.51}, "method": "The learned potential PET-MAD-S 1.6 cooled 6 melts of about 100 atoms (starting temperature 3600 to 4100 K) at 79 to 750 K/ps, with its pressure corrected to DFT's, to 45% of their starting temperature, and then to 300 K in a few ps. r²SCAN+rVV10 then relaxed each glass's atoms and volume at 0 K. Springs kept the hot anions from pairing. So fast a quench leaves more disorder than a real glass has, and the composition may really crystallise or unmix. VASP then calculated the cells in r²SCAN+rVV10 at one k-point, without spin. A cell counts as relaxed if no force is over 0.15 eV/Å. A learned potential proposes how the ions follow a strain or a field, and directions in which it slides are pinned. That can leave one cell's modulus a fifth too high. The moduli are Voigt's averages, an upper bound. Neighbours are counted within 1.32 times the cation's usual distance to its three nearest anions, and their means are over the cations. The mean bond length averages each kind of bond's median. The formation energy is from the elements' crystals and molecules, whose runs had their own cutoff and k-meshes, with no correction. The electrons' responses are plain r²SCAN's. The spectrum is of independent electrons on a finer mesh, with the empty bands raised by HSE06's shift. Tauc's line is fitted where α is 30,000 to 200,000 per cm, and no gap is given where it ends well below the cells' lowest transitions. The index is at 633 nm, from ε∞ in a finite field, with that spectrum's dispersion.", "check_against_measurements": {"summary": "Against measurements on dense films and bulk glasses of oxides and oxynitrides, this method's mean error, and its root-mean-square error in a change, were: density 1% low and 5% (45 cases); Young's modulus 18% low and 21% (29 cases); index 1% high and 3% (34 cases); dielectric constant κ 3% low and 37% (76 cases); Tauc gap 13% low and 23% (31 cases, and 1 with no value). Over amorphous materials of all sorts, they were 1% high and 2% for 50 bond lengths, and 1% high and 13% for 53 coordination numbers. No formation energy or thermal conductivity was compared.", "properties": {"density": {"bar": "met", "least_change_taken_as_resolved": "12%"}, "Young's modulus": {"bar": "missed, with an error in a change of 21% (23% among films), against a bar of 11% and 64% for predicting no change", "least_change_taken_as_resolved": "26%"}, "refractive index": {"bar": "missed, with an error in a change of 4.1% among films, against a bar of 3.5% and 19% for predicting no change", "least_change_taken_as_resolved": "7%"}, "dielectric constant κ": {"bar": "missed, with an error in a change of 37% (45% among films), against a bar of 15% and 90% for predicting no change", "least_change_taken_as_resolved": "57%"}, "Tauc gap": {"bar": "missed, with an error in a change of 23%, against a bar of 9% and 39% for predicting no change", "least_change_taken_as_resolved": "26%"}, "mean bond length": {"bar": "missed, with an error in a change of 2.7% among films, against a bar of 2% and 22% for predicting no change", "least_change_taken_as_resolved": "4%"}, "mean coordination number": {"bar": "missed, with an error in a change of 13% (15% among films), against a bar of 10% and 69% for predicting no change", "least_change_taken_as_resolved": "17%"}}}, "known_limit": "In the comparison with measurements, five of nine films with much La or Zr had a calculated κ of 1.6 to 1.8 times the measured one, though two of LaLuO₃ had a third too little. So a rise in κ that comes from adding either may not be real.", "density_g_per_cm3": {"mean": 5.782, "standard_error": 0.051, "cells": 6}, "youngs_modulus_gpa": {"mean": 129.913, "standard_error": 5.72, "cells": 6}, "refractive_index": {"mean": 2.186, "standard_error": 0.005, "cells": 4}, "static_dielectric_constant": {"mean": 22.663, "standard_error": 0.909, "cells": 4}, "tauc_gap_ev": {"mean": 5.036, "standard_error": 0.035, "cells": 4}, "mean_coordination": {"mean": 6.474, "standard_error": 0.041, "cells": 6}, "mean_bond_length_angstrom": {"mean": 2.123, "standard_error": 0.002, "cells": 6}, "formation_energy_ev_per_atom": {"mean": -3.59, "standard_error": 0.01, "cells": 6}, "reuss_lower_bound_on_youngs_modulus_gpa": 114.613, "neighbours": {"O": {"Ta": {"number": 0.299, "median_distance_angstrom": 1.986}, "Zr": {"number": 2.858, "median_distance_angstrom": 2.137}}, "Ta": {"O": {"number": 6.0, "median_distance_angstrom": 1.986}}, "Zr": {"O": {"number": 6.528, "median_distance_angstrom": 2.137}}}, "spectrum": {"note": "Near and below the gap it includes the defect states that so fast a quench leaves.", "photon_energy_ev": [4.0, 4.5, 5.0, 5.5, 6.0, 6.5, 7.0, 7.5, 8.0], "epsilon_2": [0.0, 0.005, 0.037, 0.439, 1.771, 3.793, 5.392, 6.09, 6.061]}, "notes_on_the_results": {"remarks": ["2 of the 6 melts showed Bragg peaks at first, and ended amorphous only when cooled again, faster.", "HSE06's highest filled and lowest empty levels at Γ, which may be a defect's, lie 4.54, 4.86, 5.07, 5.03 eV apart in the cells. It puts the six levels on each side of the gap 1.12 eV further apart, on average, than r²SCAN does.", "Tauc's line is fitted to the cells' mean r²SCAN spectrum of independent electrons, raised by that much, where α is 30,000 to 200,000 cm⁻¹. α first reaches 10,000 cm⁻¹ at 5.20 eV and 100,000 cm⁻¹ at 5.75 eV.", "The cells' own indices are 2.193, 2.172, 2.186, 2.194, and those cells' mean density is 5.799 g/cm³."]}, "run_times": ["melt and quench on the learned potential PET-MAD-S 1.6 (with VASP's single points, to correct its pressure), 6 runs (97 to 101 atoms): 6,954 to 13,055 s each on 4 vCPUs (AMD EPYC).", "r²SCAN+rVV10 relaxation in VASP, 6 runs (97 to 101 atoms): 457 to 972 s each on 16 vCPUs (AMD EPYC, Intel Xeon).", "r²SCAN response to a field in VASP, 4 runs (97 to 101 atoms): 1,179 to 2,074 s each on 16 vCPUs (AMD EPYC, Intel Xeon).", "r²SCAN+rVV10 force constants in VASP, 4 runs (97 to 101 atoms): 483 to 661 s each on 16 vCPUs (AMD EPYC, Intel Xeon).", "r²SCAN+rVV10 elastic constants in VASP, 6 runs (97 to 101 atoms): 647 to 1,115 s each on 16 vCPUs (AMD EPYC).", "HSE06 levels in VASP, 4 runs (97 to 101 atoms): 208 to 676 s each on 16 vCPUs (AMD EPYC, Intel Xeon).", "r²SCAN optical spectrum in VASP, 4 runs (97 to 101 atoms): 568 to 941 s each on 16 vCPUs (AMD EPYC, Intel Xeon)."]}